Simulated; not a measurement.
{"material": "PtAl₂ on AlGaAs₂(110)", "family": "metallic compounds on III–V and II–VI semiconductors", "design": {"semiconductor": "AlGaAs2", "face": "(110)", "contact": "PtAl2"}, "name": "PtAl₂ on AlGaAs₂(110)", "semiconductor": "AlGaAs2", "semiconductor_face": "(110)", "contact": "PtAl2", "contact_structure": "relaxed from COD 9009032", "contact_space_group": "Fm-3m", "spin": "none, so any magnetic order is left out", "terminating_element": null, "segregated_element": null, "method": "Periodic cells of alternating semiconductor and contact, each with two interfaces and its own orientation of the contact, which takes the strain. The learned potential PET-MAD chose each cell's endings and arrangement. Our DFT code then relaxed all but the semiconductor's middle in r²SCAN (PAW, 480 eV). A barrier joins r²SCAN's Fermi level to the bulk's HSE06 band edges through the electrostatic potential in that middle, with spin–orbit coupling in the valence edge. It and the interface energy are means of the cell's two interfaces. The interface energy is against the bulk semiconductor and the strained contact, whose strain energy is the learned potential's, at the chemical potentials given, which are in the middle of any range that is left free, and against the pure element for any added atoms. That with no reservoir has each cell at the potentials that favour it least, of those that the two crystals allow with the difference between the two mixed elements held as given. A relaxation has settled once its forces are under 0.12 eV/Å and the next step promises under 0.03 eV, or once they are under 0.35 eV/Å and two steps have gained under 0.03 eV.", "check_against_measurements": {"summary": "This method failed its comparison with measurements on such contacts. Against 47 published barriers of cleanly laid contacts on III–V crystals, nearly all pure metals and two on an antimony-covered face, it was 0.30 eV off (root mean square), and 0.19 eV too low on average. The difference between two contacts on one crystal was 0.22 eV off, which is worse than the 0.17 eV of predicting none, though the difference between two semiconductors under one metal did beat that. These compounds, the ordered alloys and interface energies are unchecked. So these values are this method's, and aren't known to be a real contact's.", "properties": {}}, "notes": ["arsenic's chemical potential is against its layers as r²SCAN relaxed them, which lie much further apart than in grey arsenic", "every interface is clean and at 0 K; the search lets the outer 3 to 4 Å of each crystal mix, which for a reactive metal can take up most or all of the contact, as that may be only 11 Å thick", "the search is short and can miss the lowest arrangement, and the barriers have no image lowering or band bending", "the k-mesh is shifted to leave out the zone's centre, so states at a band's very edge aren't sampled; a negative barrier means that the Fermi level lies in the band, and its size is rough", "VASP supplied the band edges' small steps from the k-mesh to the true extrema, and the spin–orbit shift", "the two mixed elements' chemical potentials differ as the energies of formation of AlAs and GaAs do, or as nearly as the contact allows", "AlGaAs₂ is an ordered crystal, which stands for the alloy with equal parts", "a parent compound's calculated gap is 0.2 to 0.4 eV too narrow, so this crystal's is probably narrower than the real alloy's"], "electron_barrier_eV": 0.9, "hole_barrier_eV": 0.84, "hse06_band_gap_eV": 1.74, "interface_energy_J_per_m2": 0.92, "interface_energy_with_no_reservoir_J_per_m2": 1.06, "values_are": "means over the cells", "cells_without_a_result": 0, "barrier_standard_error_eV": 0.08, "barrier_standard_error_is": "from the 0.14 eV by which such a contact's cells usually scatter", "chemical_potentials_against_the_elements_eV": {"Al": -0.79, "Ga": -0.45, "As": -0.45, "Pt": -1.31}, "cells": [{"contact_face": "(110)", "contact_strains_percent": [-3.8, -4.0], "area_angstrom2": 45.5, "formula": "Al42As26Ga12Pt14", "electron_barrier_eV": 0.82, "hole_barrier_eV": 0.92, "interface_energy_J_per_m2": 0.69, "k_mesh": [4, 4, 1], "largest_force_eV_per_angstrom": 0.045, "relaxation_settled": true, "thickest_mixed_layer_angstrom": 0.0, "contact_atoms": 42, "contact_atoms_over_3.6_angstrom_from_the_semiconductors": 30, "structure_from_the_learned_potential": {"lattice_angstrom": [[4.015, 5.667, 0.0], [-4.015, 5.667, 0.0], [-0.017, -5.652, 41.411]], "species": ["Al", "Al", "Al", "Al", "Pt", "Pt", "Pt", "Pt", "Al", "Al", "Al", "Al", "Al", "Al", "As", "As", "As", "As", "Ga", "Ga", "Al", "Al", "As", "As", "Ga", "As", "Ga", "As", "Al", "Al", "As", "As", "Ga", "As", "Ga", "As", "Al", "Al", "As", "As", "Ga", "As", "Ga", "As", "Al", "Al", "As", "As", "Ga", "As", "Ga", "As", "As", "As", "Al", "Al", "Ga", "Ga", "As", "As", "As", "As", "Al", "Al", "Al", "Al", "Al", "Al", "Pt", "Pt", "Pt", "Pt", "Al", "Al", "Al", "Al", "Al", "Al", "Al", "Al", "Pt", "Pt", "Al", "Al", "Al", "Al", "Pt", "Pt", "Al", "Al", "Al", "Al", "Pt", "Pt"], "cartesian_positions_angstrom": [[2.012, 8.352, -16.439], [-2.003, 8.352, -16.439], [-2.004, 5.624, -16.335], [2.011, 5.624, -16.335], [0.004, 9.81, -16.332], [0.004, 4.143, -16.332], [2.013, 7.106, -14.25], [-2.002, 7.106, -14.25], [0.007, 2.817, -14.231], [0.007, 8.484, -14.231], [0.006, 5.618, -14.2], [0.006, 11.285, -14.2], [-2.001, 8.426, -12.114], [2.013, 8.426, -12.114], [0.006, 4.277, -12.026], [0.006, 9.944, -12.026], [-2.002, 7.095, -10.052], [2.013, 7.095, -10.052], [0.005, 5.698, -9.998], [0.005, 11.365, -9.998], [-2.006, 8.492, -8.028], [2.009, 8.492, -8.028], [0.002, 4.232, -8.033], [0.002, 9.898, -8.034], [4.015, 5.667, -6.022], [-2.007, 7.089, -6.022], [0.0, 5.667, -6.022], [2.007, 7.089, -6.022], [2.007, 2.833, -4.015], [2.007, 8.5, -4.015], [0.0, 9.911, -4.015], [0.0, 4.245, -4.015], [4.015, 5.667, -2.007], [-2.007, 7.089, -2.007], [0.0, 5.667, -2.007], [2.007, 7.089, -2.007], [-2.007, 8.5, 0.0], [2.007, 8.5, 0.0], [0.0, 9.911, 0.0], [0.0, 4.245, 0.0], [4.015, 5.667, 2.007], [-2.007, 7.089, 2.007], [0.0, 5.667, 2.007], [2.007, 7.089, 2.007], [-2.007, 8.5, 4.015], [2.007, 8.5, 4.015], [0.0, 9.911, 4.015], [0.0, 4.245, 4.015], [4.015, 5.667, 6.022], [-2.007, 7.089, 6.022], [0.0, 5.667, 6.022], [2.007, 7.089, 6.022], [-0.004, 9.898, 8.032], [-0.004, 4.231, 8.032], [-2.011, 8.492, 8.028], [2.003, 8.492, 8.028], [-0.004, 5.696, 9.998], [-0.004, 11.362, 9.998], [-2.011, 7.093, 10.052], [2.004, 7.093, 10.052], [-0.007, 4.275, 12.03], [-0.007, 9.941, 12.03], [-2.014, 8.422, 12.115], [2.0, 8.422, 12.115], [-0.008, 11.284, 14.198], [-0.008, 5.618, 14.198], [-0.008, 8.485, 14.236], [-0.008, 2.818, 14.236], [-2.016, 7.106, 14.253], [1.998, 7.106, 14.253], [-0.011, 9.815, 16.339], [-0.011, 4.149, 16.339], [-2.019, 5.629, 16.336], [1.996, 5.629, 16.336], [-2.018, 8.357, 16.436], [1.996, 8.357, 16.436], [-0.012, 11.15, 18.526], [-0.012, 5.483, 18.526], [-0.012, 2.774, 18.533], [-0.012, 8.44, 18.533], [-2.019, 6.956, 18.551], [1.995, 6.956, 18.551], [-2.02, 8.317, 20.705], [1.995, 8.317, 20.705], [1.994, 5.595, 20.707], [-2.021, 5.595, 20.707], [-0.013, 9.79, 20.709], [-0.013, 4.123, 20.709], [-0.013, 11.155, 22.882], [-0.013, 5.488, 22.882], [-0.014, 2.778, 22.881], [-0.014, 8.445, 22.881], [-2.021, 6.96, 22.865], [1.994, 6.96, 22.865]]}, "structure_relaxed_in_r2scan": {"lattice_angstrom": [[4.015, 5.667, 0.0], [-4.015, 5.667, 0.0], [-0.018, -5.61, 41.406]], "species": ["Al", "Al", "Al", "Al", "Pt", "Pt", "Pt", "Pt", "Al", "Al", "Al", "Al", "Al", "Al", "As", "As", "As", "As", "Ga", "Ga", "Al", "Al", "As", "As", "Ga", "As", "Ga", "As", "Al", "Al", "As", "As", "Ga", "As", "Ga", "As", "Al", "Al", "As", "As", "Ga", "As", "Ga", "As", "Al", "Al", "As", "As", "Ga", "As", "Ga", "As", "As", "As", "Al", "Al", "Ga", "Ga", "As", "As", "As", "As", "Al", "Al", "Al", "Al", "Al", "Al", "Pt", "Pt", "Pt", "Pt", "Al", "Al", "Al", "Al", "Al", "Al", "Al", "Al", "Pt", "Pt", "Al", "Al", "Al", "Al", "Pt", "Pt", "Al", "Al", "Al", "Al", "Pt", "Pt"], "cartesian_positions_angstrom": [[2.009, 8.293, -16.447], [-2.005, 8.293, -16.447], [-2.005, 5.588, -16.305], [2.009, 5.588, -16.305], [0.002, 9.754, -16.321], [0.002, 4.087, -16.321], [2.01, 7.079, -14.232], [-2.005, 7.079, -14.232], [0.003, 2.774, -14.213], [0.003, 8.441, -14.213], [0.002, 5.59, -14.221], [0.002, 11.256, -14.221], [-2.005, 8.439, -12.121], [2.01, 8.439, -12.121], [0.003, 4.288, -12.022], [0.003, 9.955, -12.022], [-2.006, 7.111, -10.044], [2.009, 7.111, -10.044], [0.002, 5.71, -9.999], [0.002, 11.376, -9.999], [-2.006, 8.505, -8.032], [2.008, 8.505, -8.032], [0.001, 4.25, -8.025], [0.001, 9.917, -8.025], [4.015, 5.667, -6.022], [-2.007, 7.089, -6.022], [0.0, 5.667, -6.022], [2.007, 7.089, -6.022], [2.007, 2.833, -4.015], [2.007, 8.5, -4.015], [0.0, 9.911, -4.015], [0.0, 4.245, -4.015], [4.015, 5.667, -2.007], [-2.007, 7.089, -2.007], [0.0, 5.667, -2.007], [2.007, 7.089, -2.007], [-2.007, 8.5, 0.0], [2.007, 8.5, 0.0], [0.0, 9.911, 0.0], [0.0, 4.245, 0.0], [4.015, 5.667, 2.007], [-2.007, 7.089, 2.007], [0.0, 5.667, 2.007], [2.007, 7.089, 2.007], [-2.007, 8.5, 4.015], [2.007, 8.5, 4.015], [0.0, 9.911, 4.015], [0.0, 4.245, 4.015], [4.015, 5.667, 6.022], [-2.007, 7.089, 6.022], [0.0, 5.667, 6.022], [2.007, 7.089, 6.022], [-0.004, 9.922, 8.031], [-0.004, 4.255, 8.031], [-2.011, 8.507, 8.034], [2.004, 8.507, 8.034], [-0.006, 5.718, 10.006], [-0.006, 11.384, 10.006], [-2.014, 7.121, 10.054], [2.001, 7.121, 10.054], [-0.009, 4.304, 12.035], [-0.009, 9.97, 12.035], [-2.017, 8.453, 12.132], [1.998, 8.453, 12.132], [-0.011, 11.279, 14.232], [-0.011, 5.612, 14.232], [-0.011, 8.464, 14.231], [-0.011, 2.797, 14.231], [-2.019, 7.102, 14.248], [1.996, 7.102, 14.248], [-0.013, 9.785, 16.337], [-0.013, 4.118, 16.337], [-2.02, 5.618, 16.325], [1.994, 5.618, 16.325], [-2.021, 8.324, 16.46], [1.994, 8.324, 16.46], [-0.014, 11.126, 18.519], [-0.014, 5.459, 18.519], [-0.014, 2.769, 18.553], [-0.014, 8.436, 18.553], [-2.022, 6.936, 18.556], [1.993, 6.936, 18.556], [-2.022, 8.3, 20.709], [1.992, 8.3, 20.709], [1.992, 5.584, 20.716], [-2.022, 5.584, 20.716], [-0.015, 9.79, 20.711], [-0.015, 4.124, 20.711], [-0.016, 11.139, 22.898], [-0.016, 5.473, 22.898], [-0.016, 2.782, 22.875], [-0.016, 8.449, 22.875], [-2.023, 6.95, 22.868], [1.992, 6.95, 22.868]]}}, {"contact_face": "(100)", "contact_strains_percent": [2.0, -4.0], "area_angstrom2": 68.3, "formula": "Al53As42Ga21Pt20", "electron_barrier_eV": 1.02, "hole_barrier_eV": 0.72, "interface_energy_J_per_m2": 1.04, "k_mesh": [6, 2, 1], "largest_force_eV_per_angstrom": 0.067, "relaxation_settled": true, "thickest_mixed_layer_angstrom": 0.0, "contact_atoms": 52, "contact_atoms_over_3.6_angstrom_from_the_semiconductors": 30, "structure_from_the_learned_potential": {"lattice_angstrom": [[0.0, 5.667, 0.0], [-12.044, 0.0, 0.0], [-3.929, -0.027, 41.247]], "species": ["Pt", "Pt", "Pt", "Pt", "Al", "Al", "Al", "Al", "Al", "Al", "Al", "Al", "Pt", "Pt", "Pt", "Pt", "Ga", "As", "Ga", "As", "As", "Ga", "As", "Al", "Al", "Al", "As", "As", "As", "As", "As", "Ga", "Ga", "Ga", "Al", "Al", "Al", "As", "As", "As", "Ga", "As", "Ga", "As", "Ga", "As", "Al", "Al", "Al", "As", "As", "As", "Ga", "As", "Ga", "As", "Ga", "As", "Al", "Al", "Al", "As", "As", "As", "Ga", "As", "Ga", "As", "Ga", "As", "Al", "Al", "Al", "As", "As", "As", "Ga", "As", "Ga", "As", "Ga", "As", "As", "As", "As", "Al", "Al", "Al", "Ga", "Ga", "Ga", "As", "As", "As", "As", "As", "As", "Al", "Al", "Al", "Pt", "Pt", "Pt", "Pt", "Al", "Al", "Al", "Al", "Al", "Al", "Al", "Al", "Pt", "Pt", "Pt", "Pt", "Al", "Al", "Al", "Al", "Al", "Al", "Al", "Al", "Pt", "Pt", "Pt", "Pt", "Al", "Al", "Al", "Al", "Al", "Al", "Al", "Al"], "cartesian_positions_angstrom": [[-9.611, 0.609, -18.69], [-6.602, 3.435, -18.651], [-3.573, 0.653, -18.606], [-0.608, 3.501, -18.613], [-11.112, 2.042, -17.262], [-5.092, 4.866, -17.156], [-5.105, 2.063, -17.148], [-11.118, 4.9, -17.138], [-8.112, 1.989, -17.148], [-8.164, 4.797, -17.139], [-2.124, 2.128, -17.096], [-2.07, 4.944, -16.99], [-6.636, 0.564, -15.756], [-9.699, 3.387, -15.707], [-0.479, 0.778, -15.677], [-3.684, 3.488, -15.625], [-8.483, 5.309, -14.321], [-5.373, 2.028, -14.28], [-11.302, 4.773, -14.292], [-2.315, 1.744, -14.26], [-10.245, 1.495, -14.127], [-3.987, 5.534, -14.13], [-8.079, 4.189, -12.12], [-2.053, 2.882, -12.069], [-5.974, 2.933, -12.042], [-10.077, 2.711, -11.977], [-12.029, 4.176, -12.026], [-4.002, 4.368, -11.953], [-6.04, 1.436, -10.081], [-1.992, 1.457, -10.056], [-10.011, 1.349, -9.985], [-8.01, 5.606, -10.086], [-0.005, 5.673, -10.051], [-4.006, 5.738, -9.964], [-6.032, 2.826, -8.04], [-10.031, 2.829, -8.026], [-2.001, 2.842, -8.027], [-8.024, 4.237, -8.036], [-12.042, 4.242, -8.039], [-4.02, 4.242, -8.019], [-8.029, 0.0, -6.022], [-10.037, 1.422, -6.022], [-4.015, 0.0, -6.022], [-6.022, 1.422, -6.022], [0.0, 0.0, -6.022], [-2.007, 1.422, -6.022], [-10.037, 2.833, -4.015], [-6.022, 2.833, -4.015], [-2.007, 2.833, -4.015], [-8.029, 4.245, -4.015], [-4.015, 4.245, -4.015], [0.0, 4.245, -4.015], [-8.029, 0.0, -2.007], [-10.037, 1.422, -2.007], [-4.015, 0.0, -2.007], [-6.022, 1.422, -2.007], [0.0, 0.0, -2.007], [-2.007, 1.422, -2.007], [-10.037, 2.833, 0.0], [-6.022, 2.833, 0.0], [-2.007, 2.833, 0.0], [-8.029, 4.245, 0.0], [-4.015, 4.245, 0.0], [0.0, 4.245, 0.0], [-8.029, 0.0, 2.007], [-10.037, 1.422, 2.007], [-4.015, 0.0, 2.007], [-6.022, 1.422, 2.007], [0.0, 0.0, 2.007], [-2.007, 1.422, 2.007], [-10.037, 2.833, 4.015], [-6.022, 2.833, 4.015], [-2.007, 2.833, 4.015], [-8.029, 4.245, 4.015], [-4.015, 4.245, 4.015], [0.0, 4.245, 4.015], [-8.029, 0.0, 6.022], [-10.037, 1.422, 6.022], [-4.015, 0.0, 6.022], [-6.022, 1.422, 6.022], [0.0, 0.0, 6.022], [-2.007, 1.422, 6.022], [-4.022, 4.156, 7.955], [-0.02, 4.28, 8.057], [-8.02, 4.258, 8.059], [-10.056, 2.909, 7.97], [-1.99, 2.813, 8.055], [-6.04, 2.793, 8.058], [-3.97, 5.535, 9.931], [-8.081, 5.8, 9.979], [-11.983, 5.696, 10.092], [-10.051, 1.576, 9.983], [-2.015, 1.352, 10.06], [-5.963, 1.377, 10.084], [-3.888, 4.327, 12.094], [-11.698, 4.457, 12.245], [-8.676, 4.942, 12.252], [-9.92, 2.657, 12.21], [-2.833, 1.988, 12.276], [-5.645, 2.438, 12.321], [-10.429, 0.604, 13.606], [-1.608, 3.612, 13.637], [-4.413, 0.578, 13.641], [-7.54, 3.345, 13.674], [-12.058, 2.089, 14.943], [-6.016, 4.79, 15.066], [-5.991, 1.939, 15.096], [-12.004, 4.941, 15.081], [-3.008, 2.069, 15.103], [-9.036, 1.989, 15.139], [-9.007, 4.853, 15.145], [-3.032, 4.869, 15.231], [-1.48, 0.653, 16.576], [-10.552, 3.459, 16.576], [-7.514, 0.563, 16.615], [-4.528, 3.424, 16.648], [-6.04, 2.006, 18.115], [-2.992, 4.872, 18.114], [-12.02, 2.04, 18.088], [-9.036, 4.841, 18.119], [-3.0, 2.022, 18.112], [-12.053, 4.875, 18.095], [-9.033, 2.021, 18.087], [-6.016, 4.843, 18.133], [-7.532, 3.432, 19.617], [-4.516, 0.606, 19.613], [-1.499, 3.441, 19.598], [-10.524, 0.603, 19.598], [-6.038, 4.87, 21.123], [-3.02, 2.035, 21.09], [-12.015, 4.839, 21.09], [-9.022, 2.008, 21.099], [-3.025, 4.846, 21.094], [-12.044, 2.012, 21.08], [-9.019, 4.859, 21.123], [-6.008, 2.035, 21.115]]}, "structure_relaxed_in_r2scan": {"lattice_angstrom": [[0.0, 5.667, 0.0], [-12.044, 0.0, 0.0], [-3.935, -0.024, 41.19]], "species": ["Pt", "Pt", "Pt", "Pt", "Al", "Al", "Al", "Al", "Al", "Al", "Al", "Al", "Pt", "Pt", "Pt", "Pt", "Ga", "As", "Ga", "As", "As", "Ga", "As", "Al", "Al", "Al", "As", "As", "As", "As", "As", "Ga", "Ga", "Ga", "Al", "Al", "Al", "As", "As", "As", "Ga", "As", "Ga", "As", "Ga", "As", "Al", "Al", "Al", "As", "As", "As", "Ga", "As", "Ga", "As", "Ga", "As", "Al", "Al", "Al", "As", "As", "As", "Ga", "As", "Ga", "As", "Ga", "As", "Al", "Al", "Al", "As", "As", "As", "Ga", "As", "Ga", "As", "Ga", "As", "As", "As", "As", "Al", "Al", "Al", "Ga", "Ga", "Ga", "As", "As", "As", "As", "As", "As", "Al", "Al", "Al", "Pt", "Pt", "Pt", "Pt", "Al", "Al", "Al", "Al", "Al", "Al", "Al", "Al", "Pt", "Pt", "Pt", "Pt", "Al", "Al", "Al", "Al", "Al", "Al", "Al", "Al", "Pt", "Pt", "Pt", "Pt", "Al", "Al", "Al", "Al", "Al", "Al", "Al", "Al"], "cartesian_positions_angstrom": [[-9.608, 0.55, -18.69], [-6.616, 3.449, -18.59], [-3.609, 0.7, -18.536], [-0.601, 3.488, -18.585], [-11.078, 2.013, -17.283], [-5.105, 4.882, -17.094], [-5.154, 2.066, -17.09], [-11.121, 4.877, -17.117], [-8.162, 1.974, -17.142], [-8.214, 4.769, -17.102], [-2.114, 2.139, -17.072], [-2.073, 4.951, -16.974], [-6.714, 0.556, -15.738], [-9.737, 3.35, -15.696], [-0.447, 0.791, -15.696], [-3.679, 3.483, -15.603], [-8.534, 5.241, -14.311], [-5.363, 1.969, -14.255], [-11.273, 4.81, -14.264], [-2.274, 1.734, -14.283], [-10.209, 1.487, -14.075], [-3.962, 5.534, -14.133], [-8.07, 4.205, -12.08], [-2.038, 2.866, -12.084], [-5.981, 2.924, -12.047], [-10.067, 2.739, -11.961], [-12.028, 4.192, -12.011], [-3.994, 4.342, -11.963], [-6.032, 1.439, -10.078], [-1.993, 1.456, -10.063], [-10.012, 1.361, -9.976], [-8.008, 5.627, -10.064], [-0.003, 5.683, -10.044], [-4.004, 5.734, -9.981], [-6.024, 2.83, -8.041], [-10.031, 2.838, -8.021], [-2.001, 2.845, -8.033], [-8.019, 4.244, -8.031], [-12.043, 4.251, -8.038], [-4.016, 4.252, -8.022], [-8.029, 0.0, -6.022], [-10.037, 1.422, -6.022], [-4.015, 0.0, -6.022], [-6.022, 1.422, -6.022], [0.0, 0.0, -6.022], [-2.007, 1.422, -6.022], [-10.037, 2.833, -4.015], [-6.022, 2.833, -4.015], [-2.007, 2.833, -4.015], [-8.029, 4.245, -4.015], [-4.015, 4.245, -4.015], [0.0, 4.245, -4.015], [-8.029, 0.0, -2.007], [-10.037, 1.422, -2.007], [-4.015, 0.0, -2.007], [-6.022, 1.422, -2.007], [0.0, 0.0, -2.007], [-2.007, 1.422, -2.007], [-10.037, 2.833, 0.0], [-6.022, 2.833, 0.0], [-2.007, 2.833, 0.0], [-8.029, 4.245, 0.0], [-4.015, 4.245, 0.0], [0.0, 4.245, 0.0], [-8.029, 0.0, 2.007], [-10.037, 1.422, 2.007], [-4.015, 0.0, 2.007], [-6.022, 1.422, 2.007], [0.0, 0.0, 2.007], [-2.007, 1.422, 2.007], [-10.037, 2.833, 4.015], [-6.022, 2.833, 4.015], [-2.007, 2.833, 4.015], [-8.029, 4.245, 4.015], [-4.015, 4.245, 4.015], [0.0, 4.245, 4.015], [-8.029, 0.0, 6.022], [-10.037, 1.422, 6.022], [-4.015, 0.0, 6.022], [-6.022, 1.422, 6.022], [0.0, 0.0, 6.022], [-2.007, 1.422, 6.022], [-4.027, 4.168, 7.957], [-0.018, 4.274, 8.056], [-8.024, 4.26, 8.053], [-10.054, 2.895, 7.986], [-1.994, 2.816, 8.054], [-6.045, 2.797, 8.057], [-3.982, 5.558, 9.925], [-8.074, 5.78, 9.988], [-12.003, 5.674, 10.096], [-10.065, 1.534, 9.987], [-2.017, 1.36, 10.048], [-5.977, 1.387, 10.077], [-3.883, 4.322, 12.054], [-11.752, 4.484, 12.276], [-8.695, 4.849, 12.216], [-9.992, 2.675, 12.188], [-2.84, 2.021, 12.256], [-5.584, 2.414, 12.323], [-10.419, 0.622, 13.574], [-1.618, 3.628, 13.657], [-4.371, 0.559, 13.635], [-7.439, 3.353, 13.678], [-12.046, 2.1, 14.948], [-5.961, 4.787, 15.089], [-5.93, 1.922, 15.082], [-11.992, 4.959, 15.073], [-2.998, 2.054, 15.093], [-9.011, 2.015, 15.082], [-8.962, 4.865, 15.105], [-3.069, 4.839, 15.251], [-1.49, 0.633, 16.545], [-10.511, 3.5, 16.517], [-7.5, 0.584, 16.57], [-4.528, 3.375, 16.666], [-6.05, 1.996, 18.146], [-2.982, 4.846, 18.112], [-11.998, 2.048, 18.004], [-9.018, 4.882, 18.103], [-3.003, 1.978, 18.123], [-12.042, 4.857, 18.074], [-9.02, 2.052, 18.054], [-6.022, 4.838, 18.109], [-7.546, 3.467, 19.614], [-4.536, 0.568, 19.608], [-1.47, 3.398, 19.555], [-10.53, 0.632, 19.557], [-6.066, 4.887, 21.149], [-3.026, 2.011, 21.048], [-12.009, 4.826, 21.025], [-9.05, 2.046, 21.069], [-3.017, 4.802, 21.031], [-12.041, 2.003, 21.069], [-9.04, 4.893, 21.115], [-6.023, 2.027, 21.077]]}}, {"contact_face": "(110)", "contact_strains_percent": [-3.8, -4.0], "area_angstrom2": 68.3, "formula": "Al63As45Ga24Pt21", "electron_barrier_eV": 0.87, "hole_barrier_eV": 0.87, "interface_energy_J_per_m2": 1.04, "k_mesh": [4, 4, 1], "largest_force_eV_per_angstrom": 0.051, "relaxation_settled": true, "thickest_mixed_layer_angstrom": 0.0, "contact_atoms": 63, "contact_atoms_over_3.6_angstrom_from_the_semiconductors": 45, "structure_from_the_learned_potential": {"lattice_angstrom": [[4.015, 5.667, 0.0], [-8.029, 5.667, 0.0], [-0.01, -0.033, 45.575]], "species": ["Al", "Pt", "Al", "Al", "Al", "Pt", "Al", "Pt", "Al", "Pt", "Al", "Pt", "Al", "Al", "Al", "Al", "Pt", "Al", "As", "As", "Ga", "Ga", "Ga", "As", "Al", "Al", "As", "Al", "As", "As", "As", "As", "As", "Ga", "Ga", "Ga", "Al", "Al", "Al", "As", "As", "As", "Ga", "As", "Ga", "As", "Ga", "As", "Al", "Al", "Al", "As", "As", "As", "Ga", "As", "Ga", "As", "Ga", "As", "Al", "Al", "Al", "As", "As", "As", "Ga", "As", "Ga", "As", "Ga", "As", "Al", "Al", "Al", "As", "As", "As", "Ga", "As", "Ga", "As", "Ga", "As", "As", "As", "As", "Al", "Al", "Al", "Ga", "Ga", "Ga", "As", "As", "As", "As", "As", "Al", "As", "Al", "Al", "As", "Ga", "Ga", "Ga", "As", "As", "Al", "Pt", "Al", "Al", "Al", "Al", "Pt", "Al", "Pt", "Al", "Pt", "Al", "Pt", "Al", "Al", "Al", "Pt", "Al", "Al", "Al", "Al", "Al", "Al", "Al", "Pt", "Pt", "Pt", "Al", "Al", "Al", "Al", "Al", "Al", "Pt", "Pt", "Pt", "Al", "Al", "Al", "Al", "Al", "Al", "Pt", "Pt", "Pt"], "cartesian_positions_angstrom": [[-2.952, 10.483, -18.506], [0.426, 5.294, -18.485], [1.16, 7.667, -18.465], [2.511, 3.913, -18.474], [-0.307, 2.91, -18.439], [-6.24, 7.196, -18.429], [-4.199, 5.773, -18.41], [-0.926, 9.043, -18.408], [-1.651, 6.664, -18.393], [-4.191, 10.101, -16.357], [-3.611, 3.819, -16.348], [-1.625, 2.398, -16.297], [-0.832, 4.73, -16.34], [0.513, 1.156, -16.323], [-4.925, 7.757, -16.307], [1.69, 5.642, -16.325], [-2.943, 6.162, -16.227], [-2.229, 8.621, -16.265], [-1.688, 7.262, -14.198], [-6.091, 7.085, -14.071], [-4.105, 5.63, -14.1], [0.204, 5.66, -14.078], [-4.031, 11.038, -14.034], [2.204, 7.128, -13.97], [-2.015, 8.471, -12.06], [-6.074, 8.491, -12.055], [-4.024, 4.26, -12.076], [-1.991, 2.899, -12.026], [0.012, 4.293, -12.056], [-4.026, 9.819, -11.958], [-1.99, 7.074, -10.049], [-6.035, 7.075, -10.052], [2.023, 7.108, -10.042], [-4.016, 5.672, -10.046], [0.027, 5.677, -10.027], [-4.019, 11.322, -10.007], [-2.004, 8.493, -8.033], [-6.028, 8.488, -8.03], [-2.003, 2.836, -8.02], [-4.013, 4.242, -8.042], [0.006, 4.243, -8.033], [-4.019, 9.893, -8.019], [-4.015, 5.667, -6.022], [-2.007, 7.089, -6.022], [4.015, 5.667, -6.022], [-6.022, 7.089, -6.022], [0.0, 5.667, -6.022], [-2.007, 1.422, -6.022], [-2.007, 8.5, -4.015], [2.007, 2.833, -4.015], [-2.007, 2.833, -4.015], [-4.015, 4.245, -4.015], [-4.015, 9.911, -4.015], [0.0, 4.245, -4.015], [-4.015, 5.667, -2.007], [-2.007, 7.089, -2.007], [4.015, 5.667, -2.007], [-6.022, 7.089, -2.007], [0.0, 5.667, -2.007], [-2.007, 1.422, -2.007], [-2.007, 8.5, 0.0], [-6.022, 8.5, 0.0], [-2.007, 2.833, 0.0], [-4.015, 4.245, 0.0], [-4.015, 9.911, 0.0], [0.0, 4.245, 0.0], [-4.015, 5.667, 2.007], [-2.007, 7.089, 2.007], [4.015, 5.667, 2.007], [-6.022, 7.089, 2.007], [0.0, 5.667, 2.007], [-2.007, 1.422, 2.007], [-2.007, 8.5, 4.015], [-6.022, 8.5, 4.015], [-2.007, 2.833, 4.015], [-4.015, 4.245, 4.015], [-4.015, 9.911, 4.015], [0.0, 4.245, 4.015], [-4.015, 5.667, 6.022], [-2.007, 7.089, 6.022], [4.015, 5.667, 6.022], [-6.022, 7.089, 6.022], [0.0, 5.667, 6.022], [-2.007, 1.422, 6.022], [-4.024, 9.891, 8.019], [0.001, 4.241, 8.033], [-4.019, 4.24, 8.042], [-2.008, 2.835, 8.02], [-2.009, 8.491, 8.033], [-6.033, 8.486, 8.03], [-4.029, 11.318, 10.008], [0.018, 5.674, 10.028], [-4.024, 5.669, 10.046], [2.014, 7.104, 10.04], [-6.044, 7.07, 10.052], [-1.999, 7.071, 10.052], [-4.04, 9.813, 11.959], [-0.001, 4.288, 12.057], [-2.003, 2.893, 12.024], [-4.034, 4.255, 12.077], [-6.088, 8.486, 12.054], [-2.027, 8.469, 12.062], [2.189, 7.119, 13.968], [-4.046, 11.031, 14.034], [0.193, 5.65, 14.08], [-4.101, 5.644, 14.086], [-6.105, 7.075, 14.073], [-1.699, 7.252, 14.201], [-2.243, 8.601, 16.273], [-2.957, 6.139, 16.227], [1.674, 5.617, 16.322], [-4.934, 7.736, 16.308], [-0.843, 4.709, 16.337], [0.506, 1.138, 16.328], [-1.637, 2.371, 16.304], [-3.616, 3.796, 16.358], [-4.203, 10.085, 16.354], [-1.662, 6.638, 18.394], [-0.934, 9.018, 18.416], [-4.209, 5.751, 18.412], [-6.249, 7.175, 18.436], [-0.32, 2.886, 18.442], [2.503, 3.891, 18.471], [1.15, 7.638, 18.47], [0.415, 5.267, 18.491], [-2.961, 10.46, 18.503], [0.484, 1.051, 20.613], [-0.862, 4.819, 20.631], [-2.193, 8.576, 20.615], [-4.98, 7.605, 20.615], [1.717, 5.721, 20.635], [-3.663, 3.824, 20.595], [-1.584, 2.441, 20.632], [-2.925, 6.201, 20.6], [-4.25, 9.989, 20.648], [1.151, 7.652, 22.789], [-4.194, 5.751, 22.788], [2.482, 3.869, 22.787], [-0.293, 2.881, 22.791], [-1.652, 6.658, 22.79], [-2.965, 10.441, 22.789], [-0.912, 9.037, 22.791], [-6.258, 7.152, 22.792], [0.42, 5.27, 22.791], [-2.195, 8.57, 24.961], [0.482, 1.046, 24.963], [-0.862, 4.815, 24.946], [-3.664, 3.82, 24.983], [-4.981, 7.599, 24.963], [1.717, 5.717, 24.943], [-4.252, 9.983, 24.93], [-1.585, 2.437, 24.953], [-2.926, 6.196, 24.984]]}, "structure_relaxed_in_r2scan": {"lattice_angstrom": [[4.015, 5.667, 0.0], [-8.029, 5.667, 0.0], [-0.003, -0.029, 45.567]], "species": ["Al", "Pt", "Al", "Al", "Al", "Pt", "Al", "Pt", "Al", "Pt", "Al", "Pt", "Al", "Al", "Al", "Al", "Pt", "Al", "As", "As", "Ga", "Ga", "Ga", "As", "Al", "Al", "As", "Al", "As", "As", "As", "As", "As", "Ga", "Ga", "Ga", "Al", "Al", "Al", "As", "As", "As", "Ga", "As", "Ga", "As", "Ga", "As", "Al", "Al", "Al", "As", "As", "As", "Ga", "As", "Ga", "As", "Ga", "As", "Al", "Al", "Al", "As", "As", "As", "Ga", "As", "Ga", "As", "Ga", "As", "Al", "Al", "Al", "As", "As", "As", "Ga", "As", "Ga", "As", "Ga", "As", "As", "As", "As", "Al", "Al", "Al", "Ga", "Ga", "Ga", "As", "As", "As", "As", "As", "Al", "As", "Al", "Al", "As", "Ga", "Ga", "Ga", "As", "As", "Al", "Pt", "Al", "Al", "Al", "Al", "Pt", "Al", "Pt", "Al", "Pt", "Al", "Pt", "Al", "Al", "Al", "Pt", "Al", "Al", "Al", "Al", "Al", "Al", "Al", "Pt", "Pt", "Pt", "Al", "Al", "Al", "Al", "Al", "Al", "Pt", "Pt", "Pt", "Al", "Al", "Al", "Al", "Al", "Al", "Pt", "Pt", "Pt"], "cartesian_positions_angstrom": [[-2.965, 10.454, -18.51], [0.439, 5.312, -18.489], [1.172, 7.681, -18.457], [2.504, 3.894, -18.467], [-0.307, 2.921, -18.442], [-6.25, 7.172, -18.418], [-4.195, 5.765, -18.424], [-0.921, 9.04, -18.43], [-1.658, 6.669, -18.411], [-4.197, 10.08, -16.362], [-3.646, 3.837, -16.327], [-1.627, 2.424, -16.294], [-0.83, 4.752, -16.38], [0.487, 1.136, -16.35], [-4.93, 7.737, -16.33], [1.714, 5.672, -16.346], [-2.948, 6.161, -16.268], [-2.224, 8.595, -16.266], [-1.777, 7.223, -14.136], [-6.075, 7.083, -14.083], [-4.068, 5.627, -14.083], [0.153, 5.665, -14.085], [-4.041, 11.044, -14.045], [2.182, 7.106, -13.96], [-2.005, 8.487, -12.034], [-6.059, 8.494, -12.063], [-4.016, 4.261, -12.045], [-1.991, 2.894, -12.022], [0.017, 4.29, -12.046], [-4.014, 9.837, -11.951], [-1.986, 7.076, -10.034], [-6.033, 7.083, -10.049], [2.021, 7.108, -10.035], [-4.015, 5.685, -10.039], [0.027, 5.675, -10.029], [-4.018, 11.333, -10.01], [-2.003, 8.501, -8.034], [-6.026, 8.494, -8.036], [-2.003, 2.842, -8.025], [-4.013, 4.255, -8.036], [0.008, 4.252, -8.026], [-4.017, 9.907, -8.016], [-4.015, 5.667, -6.022], [-2.007, 7.089, -6.022], [4.015, 5.667, -6.022], [-6.022, 7.089, -6.022], [0.0, 5.667, -6.022], [-2.007, 1.422, -6.022], [-2.007, 8.5, -4.015], [2.007, 2.833, -4.015], [-2.007, 2.833, -4.015], [-4.015, 4.245, -4.015], [-4.015, 9.911, -4.015], [0.0, 4.245, -4.015], [-4.015, 5.667, -2.007], [-2.007, 7.089, -2.007], [4.015, 5.667, -2.007], [-6.022, 7.089, -2.007], [0.0, 5.667, -2.007], [-2.007, 1.422, -2.007], [-2.007, 8.5, 0.0], [-6.022, 8.5, 0.0], [-2.007, 2.833, 0.0], [-4.015, 4.245, 0.0], [-4.015, 9.911, 0.0], [0.0, 4.245, 0.0], [-4.015, 5.667, 2.007], [-2.007, 7.089, 2.007], [4.015, 5.667, 2.007], [-6.022, 7.089, 2.007], [0.0, 5.667, 2.007], [-2.007, 1.422, 2.007], [-2.007, 8.5, 4.015], [-6.022, 8.5, 4.015], [-2.007, 2.833, 4.015], [-4.015, 4.245, 4.015], [-4.015, 9.911, 4.015], [0.0, 4.245, 4.015], [-4.015, 5.667, 6.022], [-2.007, 7.089, 6.022], [4.015, 5.667, 6.022], [-6.022, 7.089, 6.022], [0.0, 5.667, 6.022], [-2.007, 1.422, 6.022], [-4.02, 9.905, 8.016], [0.005, 4.25, 8.025], [-4.016, 4.253, 8.035], [-2.006, 2.84, 8.026], [-2.007, 8.499, 8.035], [-6.029, 8.492, 8.037], [-4.023, 11.329, 10.011], [0.021, 5.671, 10.029], [-4.02, 5.68, 10.04], [2.015, 7.104, 10.034], [-6.039, 7.079, 10.05], [-1.991, 7.072, 10.035], [-4.021, 9.832, 11.951], [0.009, 4.284, 12.046], [-1.998, 2.887, 12.023], [-4.023, 4.255, 12.045], [-6.066, 8.489, 12.064], [-2.012, 8.482, 12.036], [2.172, 7.097, 13.96], [-4.05, 11.038, 14.044], [0.143, 5.656, 14.086], [-4.069, 5.624, 14.081], [-6.081, 7.075, 14.083], [-1.787, 7.213, 14.135], [-2.231, 8.579, 16.27], [-2.955, 6.144, 16.272], [1.704, 5.654, 16.343], [-4.936, 7.72, 16.333], [-0.839, 4.734, 16.382], [0.482, 1.12, 16.35], [-1.635, 2.406, 16.296], [-3.656, 3.82, 16.322], [-4.205, 10.065, 16.36], [-1.662, 6.651, 18.412], [-0.924, 9.021, 18.434], [-4.199, 5.745, 18.426], [-6.255, 7.152, 18.42], [-0.312, 2.9, 18.443], [2.499, 3.874, 18.466], [1.167, 7.66, 18.459], [0.434, 5.291, 18.491], [-2.969, 10.432, 18.508], [0.49, 1.046, 20.606], [-0.866, 4.815, 20.608], [-2.188, 8.59, 20.615], [-4.994, 7.606, 20.61], [1.711, 5.717, 20.651], [-3.661, 3.827, 20.596], [-1.584, 2.436, 20.622], [-2.924, 6.213, 20.611], [-4.255, 9.985, 20.649], [1.142, 7.638, 22.785], [-4.195, 5.761, 22.784], [2.482, 3.871, 22.783], [-0.317, 2.865, 22.786], [-1.647, 6.669, 22.786], [-2.967, 10.454, 22.784], [-0.914, 9.052, 22.785], [-6.266, 7.167, 22.784], [0.398, 5.247, 22.785], [-2.188, 8.585, 24.953], [0.49, 1.041, 24.962], [-0.866, 4.811, 24.961], [-3.661, 3.821, 24.975], [-4.993, 7.602, 24.958], [1.711, 5.712, 24.919], [-4.255, 9.98, 24.918], [-1.584, 2.432, 24.948], [-2.925, 6.207, 24.959]]}}], "notes_on_the_results": {"notes": ["the search could add or remove atoms at the chemical potentials given, as if from a reservoir, and the interface energy includes what that gained; had the two crystals been their only source, with pure elements left over or the alloy's proportions shifted, the same cells would give 1.06 J/m², or less if those elements reacted in turn"]}, "run_times": ["structure search with the learned potential PET-MAD, 3 runs (94 to 153 atoms): 393 to 692 s each on 16 vCPUs (AMD EPYC).", "r²SCAN relaxation in our DFT code, 3 runs (94 to 153 atoms): 65 to 185 s each on 16 vCPUs (Intel Xeon).", "r²SCAN single point in our DFT code (94 atoms): 307 s on 16 vCPUs (Intel Xeon).", "r²SCAN single point in our DFT code, 2 runs (136 to 153 atoms): 165 to 373 s each on 16 vCPUs (Intel Xeon)."]}